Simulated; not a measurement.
{"formula": "GdIn3", "space_group": "Pm-3m", "property": "relaxed structure and ground state", "method": {"name": "r²SCAN+rVV10", "program": "dft", "in_general": "The crystal is relaxed with density functional theory in a plane-wave PAW code, using r²SCAN+rVV10, with spin. That is r²SCAN, a meta-GGA functional, with the nonlocal rVV10 term for dispersion forces. DFT starts from a learned potential's guess (PET-MAD or PET-OMat) where that lies near the starting structure, and from the starting structure too where the guess goes far. A few collinear magnetic orders are tried wherever a moment survives, and the relaxation keeps the starting symmetry unless such an order lowers it. All this is at 0 K, for perfectly ordered crystals, without zero-point energy, spin–orbit coupling or a Hubbard U."}, "values": {"volume_Å3_per_atom": 24.36, "density_g_per_cm3": 8.55, "formation_energy_eV_per_atom": -0.546, "cohesive_energy_eV_per_atom": 3.6, "band_gap_eV": 0.0, "magnetic_order": "antiferromagnetic", "net_spin_moment_μB_per_formula_unit": 0.0, "largest_atomic_spin_moment_μB": 7.22}, "structure": {"cell": {"a": 4.602}, "sites": [["Gd", "1a", 0, 0, 0], ["In", "3c", 0, 0.5, 0.5]], "relaxed_in": "r²SCAN+rVV10", "starting_structure": "a calculated one from the Materials Project", "before_relaxation": {"space_group": "Pm-3m", "cell": {"a": 4.639}, "sites": [["Gd", "1a", 0, 0, 0], ["In", "3c", 0, 0.5, 0.5]]}}, "notes_on_the_results": {"notes": ["Relaxed GdIn₃: space group Pm-3m, 4 atoms in the primitive cell, 24.36 Å³ per atom, 8.55 g/cm³", "Neighbours: Gd has 12 In at 3.25 Å [cuboctahedron]. In has 4 Gd at 3.25 Å and 8 In at 3.25 Å [cuboctahedron].", "Formation energy: −0.546 eV per atom, from ferromagnetic hcp Gd (space group P6_3/mmc) and fcc In (space group Fm-3m).", "Magnetism: antiferromagnetic, with no net moment. Spins are opposed in 2/3 of the Gd–Gd pairs at 4.60 Å and in 2/3 at 6.51 Å. The spins form alternating (110) layers, 3.3 Å apart. The moments within atomic spheres, whose radii are about 0.4 of each atom's shortest bond and so grow with it, are Gd ±7.22 μB.", "This is the lowest state found from four collinear starts. On the structure relaxed from parallel spins, rougher runs with fewer k-points give the states these energies in meV per Gd, by the share of Gd–Gd pairs that are opposed: this order (2/3 at 4.60 Å), −28; 1/3 at 4.60 Å, −23; all at 4.60 Å, −3.7; parallel, 0. With the full k-points, and relaxed only where that promised a gain, this state lies 30 meV per Gd below parallel spins. Relaxing this order promised next to no gain, so its structure is the one to which the parallel start relaxed.", "Band gap (r²SCAN+rVV10): none, so it is a metal. The density of states at the Fermi level, averaged over about 0.1 eV, is 0.44 per eV per atom."]}, "run_times": {"this_calculation": ["r²SCAN+rVV10 single point, 6 runs (spin-polarised): from 4 s (4 atoms, 5×5×5 k-mesh) to 8 s (8 atoms, 250 k-points, light settings) on 4 vCPUs (AMD EPYC), summing to 36 s.", "r²SCAN+rVV10 single point (8 atoms, 448 k-points, spin-polarised): 10 s on 16 vCPUs (Intel Xeon).", "r²SCAN+rVV10 relaxation (4 atoms, 500 k-points, spin-polarised, 4 steps): 8 s on 4 vCPUs (AMD EPYC).", "r²SCAN+rVV10 relaxation (4 atoms, 2,000 k-points, spin-polarised, 4 steps): 9 s on 16 vCPUs (AMD EPYC).", "r²SCAN+rVV10 single point with band energies (8 atoms, 448 k-points, bands at 128 k-points, spin-polarised): 44 s on 16 vCPUs (Intel Xeon).", "Together these used 20 vCPU-minutes."]}}